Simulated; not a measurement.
{"formula": "C9H11O3N", "space_group": "P1", "property": "electric field gradients and quadrupole couplings", "method": {"name": "r²SCAN+rVV10", "program": "dft", "known_error": "In our tests on 74 crystals, 83 quadrupole couplings of various elements lay typically 10% from the measured ones, and within 25% four times in five, though small ones can be far off."}, "notes": ["The gradients are for atoms at rest. Vzz is the tensor's principal value of largest size. A coupling is the size of eQVzz/h, for the isotope's tabulated quadrupole moment Q (Stone, IAEA, INDC(NDS)-0833, 2021). A site's number counts its element's sites in the structure's order.", "Our tests had no ²H, and no ¹⁴N in a molecule. Where water or a CH₃, NH₃ or NH₄ group turns, a measured coupling is an average, and can be far smaller.", "The remaining notes are on the crystal's structure and ground state.", "In a crystal of molecules, the gap in r²SCAN+rVV10 was typically 35 to 45% narrower than by G₀W₀ in our tests."], "structure": {"cell": {"a": 4.741, "b": 6.445, "c": 7.276, "alpha": 92.09, "beta": 105.5, "gamma": 95.79}, "sites": [["C", "1a", 0, 0, 0], ["C", "1a", -0.0072, 0.6215, 0.9376], ["C", "1a", 0.0556, 0.2976, 0.4709], ["C", "1a", 0.0962, 0.0715, 0.2089], ["C", "1a", 0.2876, 0.2108, 0.596], ["C", "1a", 0.321, 0.9828, 0.334], ["C", "1a", 0.4151, 0.0516, 0.5261], ["C", "1a", 0.7282, 0.5585, 0.4318], ["C", "1a", 0.9623, 0.2285, 0.2788], ["H", "1a", 0.1885, 0.0078, 0.9405], ["H", "1a", 0.3051, 0.4054, 0.8146], ["H", "1a", 0.427, 0.8626, 0.2793], ["H", "1a", 0.5965, 0.9879, 0.6231], ["H", "1a", 0.5404, 0.4526, 0.3467], ["H", "1a", 0.6392, 0.7571, 0.9602], ["H", "1a", 0.6534, 0.6611, 0.5265], ["H", "1a", 0.7825, 0.2945, 0.1825], ["H", "1a", 0.8292, 0.6515, 0.3381], ["H", "1a", 0.8454, 0.1014, 0.9215], ["H", "1a", 0.8462, 0.4743, 0.9055], ["O", "1a", 0.2584, 0.6266, 0.9447], ["O", "1a", 0.3925, 0.2807, 0.782], ["O", "1a", 0.9408, 0.4481, 0.5537], ["N", "1a", 0.8558, 0.7857, 0.9628]], "relaxed_in": "r²SCAN+rVV10", "starting_structure": "a measured one from the Crystallography Open Database"}, "values": {"sites": {"C1": {"Vzz_1e21_V_per_m2": 3.21, "asymmetry": 0.42}, "C2": {"Vzz_1e21_V_per_m2": 3.89, "asymmetry": 0.56}, "C3": {"Vzz_1e21_V_per_m2": -2.9, "asymmetry": 0.62}, "C4": {"Vzz_1e21_V_per_m2": 1.95, "asymmetry": 0.6}, "C5": {"Vzz_1e21_V_per_m2": -3.09, "asymmetry": 0.39}, "C6": {"Vzz_1e21_V_per_m2": 2.29, "asymmetry": 0.17}, "C7": {"Vzz_1e21_V_per_m2": 1.99, "asymmetry": 0.36}, "C8": {"Vzz_1e21_V_per_m2": 4.54, "asymmetry": 0.05}, "C9": {"Vzz_1e21_V_per_m2": 1.81, "asymmetry": 0.24}, "H1": {"Vzz_1e21_V_per_m2": 2.69, "asymmetry": 0.05, "isotope": "2H", "quadrupole_coupling_size_MHz": 0.186, "highest_NQR_line_MHz": 0.142}, "H2": {"Vzz_1e21_V_per_m2": 3.07, "asymmetry": 0.11, "isotope": "2H", "quadrupole_coupling_size_MHz": 0.212, "highest_NQR_line_MHz": 0.165}, "H3": {"Vzz_1e21_V_per_m2": 2.91, "asymmetry": 0.08, "isotope": "2H", "quadrupole_coupling_size_MHz": 0.201, "highest_NQR_line_MHz": 0.155}, "H4": {"Vzz_1e21_V_per_m2": 2.92, "asymmetry": 0.08, "isotope": "2H", "quadrupole_coupling_size_MHz": 0.202, "highest_NQR_line_MHz": 0.156}, "H5": {"Vzz_1e21_V_per_m2": 2.66, "asymmetry": 0.08, "isotope": "2H", "quadrupole_coupling_size_MHz": 0.184, "highest_NQR_line_MHz": 0.142}, "H6": {"Vzz_1e21_V_per_m2": 3.1, "asymmetry": 0.2, "isotope": "2H", "quadrupole_coupling_size_MHz": 0.214, "highest_NQR_line_MHz": 0.171}, "H7": {"Vzz_1e21_V_per_m2": 2.79, "asymmetry": 0.1, "isotope": "2H", "quadrupole_coupling_size_MHz": 0.193, "highest_NQR_line_MHz": 0.15}, "H8": {"Vzz_1e21_V_per_m2": 2.89, "asymmetry": 0.09, "isotope": "2H", "quadrupole_coupling_size_MHz": 0.2, "highest_NQR_line_MHz": 0.154}, "H9": {"Vzz_1e21_V_per_m2": 2.66, "asymmetry": 0.09, "isotope": "2H", "quadrupole_coupling_size_MHz": 0.183, "highest_NQR_line_MHz": 0.142}, "H10": {"Vzz_1e21_V_per_m2": 2.66, "asymmetry": 0.07, "isotope": "2H", "quadrupole_coupling_size_MHz": 0.184, "highest_NQR_line_MHz": 0.141}, "H11": {"Vzz_1e21_V_per_m2": 2.51, "asymmetry": 0.08, "isotope": "2H", "quadrupole_coupling_size_MHz": 0.174, "highest_NQR_line_MHz": 0.134}, "O1": {"Vzz_1e21_V_per_m2": -12.8, "asymmetry": 0.57, "isotope": "17O", "quadrupole_coupling_size_MHz": 7.91, "highest_NQR_line_MHz": 2.25}, "O2": {"Vzz_1e21_V_per_m2": 15.0, "asymmetry": 0.68, "isotope": "17O", "quadrupole_coupling_size_MHz": 9.32, "highest_NQR_line_MHz": 2.6}, "O3": {"Vzz_1e21_V_per_m2": 17.5, "asymmetry": 0.72, "isotope": "17O", "quadrupole_coupling_size_MHz": 10.9, "highest_NQR_line_MHz": 3.01}, "N": {"Vzz_1e21_V_per_m2": -6.2, "asymmetry": 0.36, "Vzz_axis": "at 90° to the line to its nearest atom, an H", "isotope": "14N", "quadrupole_coupling_size_MHz": 3.06, "highest_NQR_line_MHz": 2.57}}}, "ground_state": {"method": "r²SCAN+rVV10", "program": "dft", "energy_above_hull_meV_per_atom": 194, "magnetic_order": "none"}, "notes_on_the_results": {"notes": ["By Löwdin's projections, N's p orbital along the axis of Vzz holds 1.56 electrons, and the two across it 1.24 each on average. These counts move charge from anions to cations, so they compare only between sites with like neighbours, and to about 0.03 electron. In our tests such counts followed large changes of a gradient, but not always those of about 10%."]}, "run_times": {"this_property": ["r²SCAN+rVV10 single point with electric field gradients (24 atoms, 200 k-points): 27 s on 16 vCPUs (Intel Xeon).", "r²SCAN+rVV10 single point (24 atoms, 200 k-points): 21 s on 16 vCPUs (Intel Xeon).", "Together these used 13 vCPU-minutes."]}}